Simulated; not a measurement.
{"formula": "CdMnGeCl6", "space_group": "P4_2nm", "property": "electric field gradients and quadrupole couplings", "method": {"name": "r²SCAN+U+rVV10 (U = 1.7 eV on Mn)", "program": "dft", "known_error": "In our tests on 74 crystals, none a known magnet or with a U, 83 quadrupole couplings lay typically 10% from the measured ones, but small ones can be far off, and in four salts with nearly degenerate d orbitals Fe's Mössbauer splittings were mostly 1.6 to 3 times too large."}, "notes": ["The gradients are for atoms at rest. Vzz is the tensor's principal value of largest size. A coupling is the size of eQVzz/h, for the isotope's tabulated quadrupole moment Q (Stone, IAEA, INDC(NDS)-0833, 2021). A site's number counts its element's sites in the structure's order.", "The gradients are those of the magnetic state, whose order, uneven filling of the orbitals or slight distortion can give a site a gradient or an asymmetry that the structure's symmetry forbids. Where it makes a site's atoms differ, the largest is given. An NQR line leaves out the hyperfine field of that order, which would split it.", "The remaining notes are on the crystal's structure and ground state.", "In our tests on five chlorides and bromides, the gap in r²SCAN with a U was up to 1.5 eV too narrow.", "r²SCAN+U+rVV10 can choose the wrong magnetic order, or give one to a crystal that really has none."], "values": {"sites": {"Cd": {"Vzz_1e21_V_per_m2": -1.97, "asymmetry": 0.26}, "Mn": {"Vzz_1e21_V_per_m2": -0.89, "asymmetry": 0.39, "isotope": "55Mn", "quadrupole_coupling_size_MHz": 7.14, "highest_NQR_line_MHz": 2.08}, "Ge": {"Vzz_1e21_V_per_m2": -1.37, "asymmetry": 0.32, "isotope": "73Ge", "quadrupole_coupling_size_MHz": 6.51, "highest_NQR_line_MHz": 1.08}, "Cl1": {"Vzz_1e21_V_per_m2": -10.8, "asymmetry": 0.44, "Vzz_axis": "at right angles to c", "isotope": "35Cl", "quadrupole_coupling_size_MHz": 21.3, "highest_NQR_line_MHz": 11.0}, "Cl2": {"Vzz_1e21_V_per_m2": -10.7, "asymmetry": 0.44, "Vzz_axis": "at right angles to c", "isotope": "35Cl", "quadrupole_coupling_size_MHz": 21.1, "highest_NQR_line_MHz": 10.9}, "Cl3": {"Vzz_1e21_V_per_m2": -11.0, "asymmetry": 0.36, "Vzz_axis": "at right angles to c", "isotope": "35Cl", "quadrupole_coupling_size_MHz": 21.8, "highest_NQR_line_MHz": 11.1}}}, "structure": {"cell": {"a": 6.134, "c": 11.694}, "sites": [["Cd", "2a", 0, 0, 0], ["Mn", "2a", 0, 0, 0.3339], ["Ge", "2a", 0, 0, 0.667], ["Cl", "4c", 0.1937, 0.1937, 0.1718], ["Cl", "4c", 0.1961, 0.1961, 0.4941], ["Cl", "4c", 0.2056, 0.2056, 0.8358]], "relaxed_in": "r²SCAN+U+rVV10 (U = 1.7 eV on Mn)", "starting_structure": "a calculated one from the Alexandria database"}, "ground_state": {"method": "r²SCAN+U+rVV10", "program": "dft", "energy_above_hull_meV_per_atom": 48, "magnetic_order": "antiferromagnetic"}, "notes_on_the_results": {"notes": ["By Löwdin's projections, Cl1's p orbital along the axis of Vzz holds 1.97 electrons, and the two across it 1.80 each on average; Cl2's p orbital along the axis of Vzz holds 1.96 electrons, and the two across it 1.80 each on average; Cl3's p orbital along the axis of Vzz holds 1.97 electrons, and the two across it 1.80 each on average. These counts move charge from anions to cations, so they compare only between sites with like neighbours, and to about 0.03 electron. In our tests an imbalance of under 0.2 electron followed the gradient poorly."]}, "run_times": {"this_property": ["r²SCAN+U+rVV10 single point with electric field gradients (36 atoms, 64 k-points, spin-polarised): 68 s on 16 vCPUs (AMD EPYC).", "r²SCAN+U+rVV10 single point (36 atoms, 64 k-points, spin-polarised): 87 s on 16 vCPUs (AMD EPYC).", "Together these used 41 vCPU-minutes."]}}